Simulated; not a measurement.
{"title": "Selective deposition: Hf(NMe₂)₄ [tetrakis(dimethylamido)hafnium] on a layer of the inhibitor aniline on bare Cu(110)", "layer": {"each_molecule_binds_by": "aniline → C₆H₆N* + ½ H₂", "molecules_in_the_full_cell": 4, "molecules_per_nm2": 3.7, "note": "The layer is taken as given here, whether or not it would form and last at a process's temperature."}, "notation": "A star marks what is bound to the surface, and an inhibitor's group is written as its formula in square brackets.", "series": [{"series": "Selective deposition: Hf(NMe₂)₄ [tetrakis(dimethylamido)hafnium] on a layer of aniline on each surface", "what_changes": "the surface"}, {"series": "Selective deposition: each precursor on a layer of aniline on bare Cu(110)", "what_changes": "the precursor"}, {"series": "Selective deposition: Hf(NMe₂)₄ [tetrakis(dimethylamido)hafnium] on a layer of each inhibitor on bare Cu(110)", "what_changes": "the inhibitor"}], "method": {"slab": "The slab was cut from the bulk crystal, with 6 atomic layers. The lowest 2 are held at the bulk's places. Learned potentials proposed the layer's packing. For this record DFT relaxed all but the 24 held atoms of the slab's 124 (Cu₇₂C₂₄H₂₄N₄), in a periodic cell of 10.07 by 10.68 Å at 90° (1.08 nm²) that is 30 Å high. Those atoms and that height are the full layer's.", "dft": "Plane-wave PAW DFT, with a cutoff of 510 eV (around which the plane waves fade out), a 2×2 mesh of k-points shifted from Γ by 0.5 and 0.5 of a step, Gaussian smearing of 0.2 eV and a dipole correction. Each gas is one molecule in a box, at the same cutoff. Structures were converged on r²SCAN+rVV10's own forces, to 0.05 eV/Å, or at worst 0.1, unless a doubt says otherwise, by our optimiser, in which a learned potential only chooses the next point. Each energy is then a single point with a search for lower electronic states, magnetic ones included. The values in optB88-vdW and rev-vdW-DF2 are such single points on r²SCAN+rVV10's structures, and not those methods' own minima or saddles.", "search": "The structures were proposed by the potential PET-MAD (PET-MAD-S 1.6, learned from r²SCAN without spin), with D3(BJ) added. For binding, the whole precursor was dropped on the layer from up to 32 starts, and the lowest were briefly annealed with the layer. A reaction's own start counts as bound too, unless the potential's way in to it has a hump that would hinder it. A lower start behind such a hump is noted, or listed as a reaction if it binds by over 1.8 eV. Each search's energies count from the lowest, in DFT, of a few forms of the layer alone, among them any lower one that it had itself made. These reactions were searched, unless a note says otherwise: up to three sorts with the face itself, at the roomiest places that the layer leaves, and the likeliest of a few sorts of attack on the inhibitor. For each, the precursor was lowered into the layer from up to 32 starts, held with its bonds half made, and annealed. The lowest structures were climbed to saddles, or scanned along those bonds. Where the top was low, the precursor was also drawn back out by stages, to look for a higher point on its way in. DFT then converged the best path's top and its products, but didn't follow the path between them. A saddle has a negative curvature in DFT along the reacting bonds, and may have soft unstable motions besides. Where none was reached, the top is a structure that springs held, without the springs' energy, which can lie above or below the true saddle. Where the way in has a top too, the values are for the one whose free energy at 500 K is estimated to be higher, and each rate takes whichever is higher by its own method and temperature. One search or more was repeated with springs that keep the face's reacting atoms or the attacked inhibitor in place, as its first path had strayed. That can also bar a real path, such as one that pulls an atom out of the face. A second learned potential also annealed some of the best structures, and its structure is used where DFT found that clearly lower. Where that had lowered a saddle much, its products were also relaxed from there, and are given if they're clearly lower. A lower pose or path, or another reaction altogether, may exist.", "states": "All of these are r²SCAN+rVV10's, unless a key names another method. An atom's number is its place in the cell, and a bonded neighbour is any atom within about 1.3 times the sum of the covalent radii, which at a saddle can be a mere contact. Energies count from the surface before the step, with any arriving gas far away. The dipole is the whole cell's, and is positive where its positive end is on top. The room above a site is the mean distance to the inhibitors' nearest heavy atom from points 1.5, 3 and 4.5 Å above it, each counted up to 6 Å. Positions are those of the precursor and the atoms that hold it, with the vacuum along +z.", "rates": "Rates are by transition-state theory, from each named method's energies on r²SCAN+rVV10's structures, with a value for each temperature. The spread is the range of the methods' logarithms. rev-vdW-DF2 and optB88-vdW are close kin, so their agreement shows little. Gases are ideal, with their translation, rigid rotation, symmetry number and spin. Estimated vibrations come from a rule of ours, which turns a gas's rigid motions into soft vibrations and is fitted to calculated ones, so their prefactors are only typical ones. On 919 calculated states, most of them outside that fit, it misses the free energy's thermal part by 12% on average (about 13-fold in a rate at 280 °C), and by far more with bulky ligands, so it's shifted to match a like calculated state where there is one. For a bulky precursor that is bonded or reacting on an insulator's layer, that shift instead comes from fits of ours to how tightly its structure is held, made on about 4,000 calculated states. With each face left out in turn, they miss those states' thermal part by 5% on average (about threefold in a rate at 250 °C). They're less sure in the most crowded states, and at a top that is no saddle. On a conductor's layer the same fits are used, and are less sure, since they were made on insulators. They're corrected there by half of their mean miss on the clean face, for that precursor or else for others. Every site is taken to cover 0.2 nm², to match the calculated one, to ignore its neighbours and to trap each molecule that strikes it while it's empty. Desorption follows from that by detailed balance. “At once” marks a constant over kT/h, about 10¹³ s⁻¹, where this theory fails and no spread is given. A reaction's rate is how fast an unreacted site is converted for good, if that were its only reaction. A product can fall back until its by-product leaves, or until a further step uses it up, which is assumed to take a second. Only the time that a site spends unreacted is counted, so a rate can exceed that step's. An H atom that splits off an arriving molecule on a metal is assumed not to return. The rate includes the wait for a molecule, so it can't exceed the collisions, and methods that all reach that limit may still differ on the barrier. Tunnelling, other conformers and a weakly bound molecule's free gliding are left out, so the spread isn't the whole error. These are single steps on an ideal face, and not rates of growth."}, "known_errors": ["This method's transition states missed our check against measurements: r²SCAN+rVV10 put 18 of 19, mostly of small molecules on silicon and metals, lower against the gas than experiments do, and was off by 0.38 eV on average (76% of their mean size, or 3.7 decades in a rate at 250 °C), and rev-vdW-DF2 by 0.30 eV (59%). A second check judged r²SCAN+rVV10's mean errors by pass marks that we fixed beforehand. Its measurements are mostly of small molecules, and its desorptions mostly of weakly bound ones, near 200 K. The 55 free-energy barriers to desorption from metals were 22% off, mostly too high, which passes, but is no better than guessing one value for all (rev-vdW-DF2 was 30% off, mostly too low, and misses). Without Au and Ag r²SCAN+rVV10's error is 32%, which would miss. The 31 on bare oxides and graphite were 18% off, which passes (rev-vdW-DF2 was 29% off, and misses). The 20 prefactors of desorption were 1.5 decades off, mostly too high, which only just passes, but is no better than guessing one value for all. The 16 free-energy barriers to a first reaction on metals were 26% off, mostly too low, which misses (rev-vdW-DF2 was 26% off, mostly too low, and misses). The 14 free-energy barriers to a layer's decomposition on metals were 51% off, mostly too high, which misses, and is no better than guessing one value for all (rev-vdW-DF2 was 50% off, and misses). The worst was four times too high, in a perfect layer that left its fragments no free site, and 3 more layers gave no value. The 10 chances that a precursor reacts at a collision were 4.2 decades off, too high in 8, which misses, and is no better than guessing one value for all (rev-vdW-DF2 was 4.0 decades off, too high in 8, and misses). About half of those references are our estimates from the dose that saturates a face, whereas the calculation is for its best site. The 12 chances that H₂ or CH₄ reacts at a collision with a metal were 1.6 decades off, too high in 12, which passes (rev-vdW-DF2 was 1.0 decades off, too high in 10, and passes). The 43 full layers' densities were 27% off, which misses. On metals the outcome was right for 42 of 43 molecules that react on heating, and 18 of 27 that leave whole, which misses. Another 5 of its slowest cases hadn't ended. No rate was checked for a precursor of Mo, Ru or Hf, on a native oxide, or for any precursor on a layer.", "The layer is one packing in a small periodic cell, on an ideal slab, and a missing molecule repeats in every cell. A real layer has a range of gaps, and boundaries and dirt, and can spread aside to make room. A co-reactant can also change it, as by hydrolysing a silane's remaining ligands. So these numbers don't say whether a real film grows. No barrier in a layer has been checked against a measurement.", "Forty cases on layers were searched again, from another seed and with twice the effort. In r²SCAN+rVV10, 76 bound states moved by 0.06 eV on average (5% of the binding), and three were lower by 0.2 to 0.9 eV. 126 reactions' tops moved by 0.15 eV (13% of their mean distance from the gas's level): 12 were lower by 0.2 to 1.3 eV, and 14 higher by 0.2 to 1.0. So the fastest rate at 250 °C moved over a hundredfold on 17 of 75 faces. Both searches share their potentials and their rules for sites, and can miss the same path.", "Outside the rates, energies are electronic ones, extrapolated to no smearing, with no zero-point, thermal or entropy terms and no spin–orbit coupling. They hold for this slab and coverage, and the slab's size wasn't varied for this case.", "These are calculated steps on ideal slabs, and no forecast of whether or where a film grows, even where the methods agree. A rule that we built on such steps called 22 of 50 published cases of selective deposition rightly (44%), where always saying “no selectivity” gets 25."], "on_the_full_layer": {"the_layer_alone": {"room_above_the_roomiest_site_Å": 2.2, "work_function_eV": 3.71, "dipole_e_Å": 0.35}, "binding": {"value": {"quantity": "adsorption energy of the whole precursor, which is negative where it binds", "eV": {"r²SCAN+rVV10": -0.79, "optB88-vdW": -1.02, "rev-vdW-DF2": -0.66}, "agreement": "The slab's 3 methods with dispersion agree on the sign, and span 0.36 eV, or 46% of r²SCAN+rVV10's value."}, "held_by": "no bond or hydrogen bond, going by distances", "shortest_distances_Å": {"its Hf to an inhibitor's H": 3.21}, "height_of_its_Hf_above_the_undisturbed_layer's_highest_heavy_atom_Å": 2.2, "bader_charge_of_the_bound_molecule_e": 0.01}, "reactions": [{"sort": "scission of its Hf–NMe₂ bond", "equation": "Hf(NMe₂)₄ → Hf(NMe₂)₃* + NMe₂*", "outcome": "DFT converged a saddle. On the way in between the inhibitors, the potential found no hump that lay above both its own top of the reaction and a level 1.1 eV under the gas.", "doubts": ["Some of these results are doubtful; see the notes after them."], "values": [{"quantity": "energy of the saddle, from the layer and the gas apart", "eV": {"r²SCAN+rVV10": 1.5, "optB88-vdW": 1.52, "rev-vdW-DF2": 1.9}, "agreement": "The slab's 3 methods with dispersion agree on the sign, and span 0.40 eV, or 27% of r²SCAN+rVV10's value."}, {"quantity": "barrier, from the bound precursor to the saddle", "eV": {"r²SCAN+rVV10": 2.29, "optB88-vdW": 2.53, "rev-vdW-DF2": 2.56}, "agreement": "The slab's 3 methods with dispersion span 0.27 eV, or 12% of r²SCAN+rVV10's value."}, {"quantity": "reaction energy with all the products on the surface, from the layer and the gas apart", "eV": {"r²SCAN+rVV10": 0.45, "optB88-vdW": 0.43, "rev-vdW-DF2": 0.8}, "agreement": "The slab's 3 methods with dispersion agree on the sign, and span 0.37 eV, or 82% of r²SCAN+rVV10's value."}], "states": [{"state": "the reaction's top", "energy_eV": 1.5, "lengths_Å": {"Hf125–N136": 3.02, "N136–Cu70": 2.12}, "height_of_its_Hf_above_the_undisturbed_layer's_highest_heavy_atom_Å": -0.1, "bonded_neighbours_Å": {"Cu70": "N136 2.12, Cu61 2.50, Cu50 2.51, Cu59 2.58, Cu67 2.63, Cu49 2.63, Cu38 2.70, Cu58 2.77", "Hf125": "N154 2.01, N145 2.01, N127 2.06, C91 2.48, C146 2.80, C155 2.83, C90 2.85", "N136": "C135 1.44, C137 1.46, Cu70 2.12"}, "bader_charges_e": {"Cu70": 0.24, "Hf125": 2.37, "N136": -1.13}, "work_function_eV": 2.89, "dipole_e_Å": 0.84}, {"state": "the products on the surface", "energy_eV": 0.45, "lengths_Å": {"Hf125–N136": 5.23, "N136–Cu70": 1.97}, "height_of_its_Hf_above_the_undisturbed_layer's_highest_heavy_atom_Å": 1.1, "bonded_neighbours_Å": {"Cu70": "N136 1.97, Cu50 2.45, Cu67 2.45, Cu38 2.47, Cu49 2.50, Cu59 2.51, Cu61 2.52, Cu58 2.57", "Hf125": "N154 1.99, N145 2.01, N127 2.02, C90 2.36, C155 2.85", "N136": "C137 1.46, C135 1.46, Cu70 1.97, Cu67 2.09"}, "bader_charges_e": {"Cu70": 0.21, "Hf125": 2.33, "N136": -1.11}, "work_function_eV": 2.31, "dipole_e_Å": 1.18}], "notes_on_the_results": {"doubts": ["Its saddle wasn't followed down to the reactants and the products."]}}, {"sort": "scission of one of its C–H bonds", "equation": "Hf(NMe₂)₄ → C₈H₂₃HfN₄* + H*, by C–H scission", "outcome": "DFT converged a saddle, which in the learned potential leads from the whole precursor to the products. On the way in between the inhibitors, the potential found no hump that lay above both its own top of the reaction and a level 1.1 eV under the gas.", "values": [{"quantity": "energy of the saddle, from the layer and the gas apart", "eV": {"r²SCAN+rVV10": 0.39, "optB88-vdW": 0.25, "rev-vdW-DF2": 0.65}, "agreement": "The slab's 3 methods with dispersion agree on the sign, and span 0.40 eV, or 103% of r²SCAN+rVV10's value."}, {"quantity": "barrier, from the bound precursor to the saddle", "eV": {"r²SCAN+rVV10": 1.18, "optB88-vdW": 1.27, "rev-vdW-DF2": 1.31}, "agreement": "The slab's 3 methods with dispersion span 0.13 eV, or 11% of r²SCAN+rVV10's value."}, {"quantity": "reaction energy with all the products on the surface, from the layer and the gas apart", "eV": {"r²SCAN+rVV10": 0.02, "optB88-vdW": -0.19, "rev-vdW-DF2": 0.19}, "agreement": "The slab's 3 methods with dispersion disagree on the sign, and span 0.38 eV."}], "states": [{"state": "the reaction's top", "energy_eV": 0.39, "lengths_Å": {"C126–H129": 1.85, "H129–Cu70": 1.75, "C126–Cu67": 2.94}, "height_of_its_Hf_above_the_undisturbed_layer's_highest_heavy_atom_Å": 0.6, "bonded_neighbours_Å": {"Cu67": "H129 1.77, Cu70 2.40, Cu47 2.46, Cu59 2.47, Cu58 2.49, Cu55 2.50, Cu56 2.50, Cu64 2.58", "Cu70": "H129 1.75, Cu67 2.40, Cu38 2.46, Cu50 2.50, Cu58 2.50, Cu59 2.50, Cu49 2.51, Cu61 2.55", "C126": "H130 1.08, H131 1.09, N127 1.32", "H129": "Cu70 1.75, Cu67 1.77"}, "bader_charges_e": {"Cu67": 0.1, "Cu70": 0.09, "C126": 0.57, "H129": -0.27}, "work_function_eV": 3.01, "dipole_e_Å": 0.77}, {"state": "the products on the surface", "energy_eV": 0.02, "lengths_Å": {"C126–H129": 3.51, "H129–Cu70": 1.67, "C126–Cu67": 4.64}, "height_of_its_Hf_above_the_undisturbed_layer's_highest_heavy_atom_Å": 1.4, "bonded_neighbours_Å": {"Cu67": "H129 1.66, Cu70 2.41, Cu47 2.46, Cu56 2.48, Cu59 2.49, Cu55 2.50, Cu58 2.51, Cu64 2.56", "Cu70": "H129 1.67, Cu67 2.41, Cu38 2.46, Cu59 2.48, Cu50 2.49, Cu58 2.50, Cu49 2.51, Cu61 2.55", "C126": "H130 1.09, H131 1.09, N127 1.28", "H129": "Cu67 1.66, Cu70 1.67"}, "bader_charges_e": {"Cu67": 0.1, "Cu70": 0.11, "C126": 0.73, "H129": -0.36}, "work_function_eV": 2.47, "dipole_e_Å": 1.1}]}, {"sort": "an attack at the inhibitor's own N–H", "equation": "[C₆H₅N]H* + Hf(NMe₂)₄ → [C₆H₅N]Hf(NMe₂)₃* + HNMe₂"}], "rates": {"celsius": [150, 250, 350], "gas_pressure_Pa": 10, "log10_collisions_with_a_site_per_second": [4.1, 4.1, 4.0], "the_whole_molecule": {"vibrations": "estimated", "entropy_of_adsorption_J_per_mol_K_at_250_C_and_1_bar": -215, "desorption": {"log10_prefactor_per_second_at_250_C": 19.1, "arrhenius_activation_energy_eV_at_250_C": {"r²SCAN+rVV10": 0.68, "optB88-vdW": 0.9}, "log10_rate_constant_per_second": {"r²SCAN+rVV10": [11.0, 12.5, "at once"], "rev-vdW-DF2": [12.6, "at once", "at once"], "optB88-vdW": [8.3, 10.4, 11.8], "spread": [4.3, null, null]}}, "log10_share_of_sites_taken_if_it_did_not_react": {"r²SCAN+rVV10": [-6.8, -8.5, -9.5], "rev-vdW-DF2": [-8.5, -9.8, -10.6], "optB88-vdW": [-4.2, -6.3, -7.7], "spread": [4.3, 3.5, 2.9]}}, "reactions": [{"equation": "Hf(NMe₂)₄ → Hf(NMe₂)₃* + NMe₂*", "note": "By r²SCAN+rVV10 at 350 °C its product mostly falls back, so its rate rests on the assumed further step, and would be higher if that is quicker.", "vibrations": "estimated", "over_its_transition_state_from_the_bound_molecule": {"log10_prefactor_per_second_at_250_C": 8.3, "log10_rate_constant_per_second": {"r²SCAN+rVV10": [-18.7, -13.5, -10.0], "rev-vdW-DF2": [-21.9, -16.1, -12.2], "optB88-vdW": [-21.6, -15.9, -12.0], "spread": [3.2, 2.6, 2.2]}}, "log10_rate_per_site_per_second_if_it_were_the_only_reaction": {"r²SCAN+rVV10": [-25.5, -22.3, -21.3], "rev-vdW-DF2": [-30.3, -26.0, -24.1], "optB88-vdW": [-25.8, -22.3, -21.1], "spread": [4.8, 3.7, 3.0]}}, {"equation": "Hf(NMe₂)₄ → C₈H₂₃HfN₄* + H*, by C–H scission", "note": "By r²SCAN+rVV10 at 150 °C its H could return within a second, so its rate holds only if that H is carried off.", "vibrations": "estimated", "over_its_transition_state_from_the_bound_molecule": {"log10_prefactor_per_second_at_250_C": 10.1, "arrhenius_activation_energy_eV_at_250_C": {"r²SCAN+rVV10": 1.06, "rev-vdW-DF2": 1.19, "optB88-vdW": 1.15}, "log10_rate_constant_per_second": {"r²SCAN+rVV10": [-2.6, -0.2, 1.5], "rev-vdW-DF2": [-4.1, -1.4, 0.4], "optB88-vdW": [-3.6, -1.0, 0.8], "spread": [1.5, 1.2, 1.1]}}, "log10_reverse_rate_constant_per_second": {"r²SCAN+rVV10": [7.2, 8.1, 8.7], "rev-vdW-DF2": [6.1, 7.2, 8.0], "optB88-vdW": [6.3, 7.3, 8.1], "spread": [1.1, 0.9, 0.7]}, "log10_chance_that_a_colliding_molecule_reacts_before_it_leaves": {"r²SCAN+rVV10": [-13.6, -12.7, -12.1], "rev-vdW-DF2": [-16.7, -15.3, -14.2], "optB88-vdW": [-11.9, -11.4, -11.0], "spread": [4.8, 3.9, 3.2]}, "log10_rate_per_site_per_second_if_it_were_the_only_reaction": {"r²SCAN+rVV10": [-9.4, -8.6, -8.1], "rev-vdW-DF2": [-12.6, -11.2, -10.2], "optB88-vdW": [-7.8, -7.3, -7.0], "spread": [4.8, 3.9, 3.2]}}, {"equation": "[C₆H₅N]H* + Hf(NMe₂)₄ → [C₆H₅N]Hf(NMe₂)₃* + HNMe₂, where the inhibitor's group is in square brackets", "vibrations": "estimated", "over_its_transition_state_from_the_bound_molecule": {"log10_prefactor_per_second_at_250_C": 10.9, "log10_rate_constant_per_second": {"r²SCAN+rVV10": [-10.8, -6.7, -3.9], "rev-vdW-DF2": [-10.2, -6.2, -3.4], "optB88-vdW": [-11.1, -6.9, -4.0], "spread": [0.9, 0.7, 0.6]}}, "log10_rate_per_site_per_second_if_it_were_the_only_reaction": {"r²SCAN+rVV10": [-17.7, -15.1, -13.4], "rev-vdW-DF2": [-18.6, -15.9, -14.1], "optB88-vdW": [-15.2, -13.2, -11.7], "spread": [3.4, 2.7, 2.4]}}]}}, "on_the_layer_with_one_molecule_missing": {"the_layer_alone": {"room_above_the_roomiest_site_Å": 3.6, "work_function_eV": 3.67, "dipole_e_Å": 0.4}, "binding": {"value": {"quantity": "adsorption energy of the whole precursor, which is negative where it binds", "eV": {"r²SCAN+rVV10": -1.68, "optB88-vdW": -1.57, "rev-vdW-DF2": -1.12}, "agreement": "The slab's 3 methods with dispersion agree on the sign, and span 0.56 eV, or 33% of r²SCAN+rVV10's value."}, "held_by": "bonding of its Hf to an inhibitor's N and bonding of its N to the face's Cu", "shortest_distances_Å": {"its N to the face's Cu": 2.1, "its Hf to an inhibitor's N": 2.41}, "height_of_its_Hf_above_the_undisturbed_layer's_highest_heavy_atom_Å": -1.4, "bader_charge_of_the_bound_molecule_e": 0.08}, "reactions": [{"sort": "scission of its Hf–NMe₂ bond", "equation": "Hf(NMe₂)₄ → Hf(NMe₂)₃* + NMe₂*", "outcome": "DFT converged a saddle, which in the learned potential leads from the whole precursor to the products. On the way in between the inhibitors, the potential found no hump that lay above both its own top of the reaction and a level 1.1 eV under the gas.", "values": [{"quantity": "energy of the saddle, from the layer and the gas apart", "eV": {"r²SCAN+rVV10": -0.64, "optB88-vdW": -0.67, "rev-vdW-DF2": -0.22}, "agreement": "The slab's 3 methods with dispersion agree on the sign, and span 0.45 eV, or 70% of r²SCAN+rVV10's value."}, {"quantity": "barrier, from the bound precursor to the saddle", "eV": {"r²SCAN+rVV10": 1.04, "optB88-vdW": 0.91, "rev-vdW-DF2": 0.91}, "agreement": "The slab's 3 methods with dispersion span 0.13 eV, or 12% of r²SCAN+rVV10's value."}, {"quantity": "reaction energy with all the products on the surface, from the layer and the gas apart", "eV": {"r²SCAN+rVV10": -1.1, "optB88-vdW": -1.13, "rev-vdW-DF2": -0.67}, "agreement": "The slab's 3 methods with dispersion agree on the sign, and span 0.46 eV, or 42% of r²SCAN+rVV10's value."}], "states": [{"state": "the reaction's top", "energy_eV": -0.64, "lengths_Å": {"Hf112–N123": 3.76, "N123–Cu70": 1.88}, "height_of_its_Hf_above_the_undisturbed_layer's_highest_heavy_atom_Å": -0.9, "bonded_neighbours_Å": {"Cu70": "N123 1.88, Cu67 2.47, Cu38 2.49, Cu49 2.49, Cu50 2.50, Cu59 2.52, Cu58 2.53, Cu61 2.56", "Hf112": "N132 1.99, N114 2.03, N141 2.03, N73 2.21", "N123": "C122 1.44, C124 1.44, Cu70 1.88"}, "bader_charges_e": {"Cu70": 0.24, "Hf112": 2.41, "N123": -1.12}, "work_function_eV": 3.14, "dipole_e_Å": 0.69}, {"state": "the products on the surface", "energy_eV": -1.1, "lengths_Å": {"Hf112–N123": 4.66, "N123–Cu70": 1.99}, "height_of_its_Hf_above_the_undisturbed_layer's_highest_heavy_atom_Å": -0.8, "bonded_neighbours_Å": {"Cu70": "N123 1.99, Cu67 2.47, Cu49 2.47, Cu58 2.49, Cu38 2.50, Cu50 2.52, Cu61 2.56, Cu59 2.59", "Hf112": "N132 2.00, N114 2.03, N141 2.03, N73 2.19, C133 2.84", "N123": "C122 1.45, C124 1.46, Cu70 1.99, Cu67 1.99"}, "bader_charges_e": {"Cu70": 0.22, "Hf112": 2.39, "N123": -1.12}, "work_function_eV": 3.15, "dipole_e_Å": 0.69}]}, {"sort": "scission of one of its C–H bonds", "equation": "Hf(NMe₂)₄ → C₈H₂₃HfN₄* + H*, by C–H scission", "outcome": "DFT converged a saddle, which in the learned potential leads from the whole precursor to the products. On the way in between the inhibitors, the potential found no hump that lay above both its own top of the reaction and a level 1.1 eV under the gas.", "values": [{"quantity": "energy of the saddle, from the layer and the gas apart", "eV": {"r²SCAN+rVV10": -0.91, "optB88-vdW": -0.95, "rev-vdW-DF2": -0.53}, "agreement": "The slab's 3 methods with dispersion agree on the sign, and span 0.42 eV, or 46% of r²SCAN+rVV10's value."}, {"quantity": "barrier, from the bound precursor to the saddle", "eV": {"r²SCAN+rVV10": 0.78, "optB88-vdW": 0.62, "rev-vdW-DF2": 0.6}, "agreement": "The slab's 3 methods with dispersion span 0.18 eV, or 23% of r²SCAN+rVV10's value."}, {"quantity": "reaction energy with all the products on the surface, from the layer and the gas apart", "eV": {"r²SCAN+rVV10": -0.95, "optB88-vdW": -0.98, "rev-vdW-DF2": -0.56}, "agreement": "The slab's 3 methods with dispersion agree on the sign, and span 0.42 eV, or 44% of r²SCAN+rVV10's value."}], "states": [{"state": "the reaction's top", "energy_eV": -0.91, "lengths_Å": {"C115–H121": 1.78, "H121–Cu70": 1.67, "C115–Cu70": 2.71}, "height_of_its_Hf_above_the_undisturbed_layer's_highest_heavy_atom_Å": -0.8, "bonded_neighbours_Å": {"Cu70": "H121 1.67, Cu67 2.42, Cu38 2.45, Cu49 2.48, Cu58 2.48, Cu59 2.49, Cu50 2.49, Cu61 2.56", "C115": "H119 1.09, H120 1.09, N114 1.32", "H121": "Cu70 1.67, Cu67 1.73"}, "bader_charges_e": {"Cu70": 0.14, "C115": 0.57, "H121": -0.26}, "work_function_eV": 3.58, "dipole_e_Å": 0.43}, {"state": "the products on the surface", "energy_eV": -0.95, "lengths_Å": {"C115–H121": 2.86, "H121–Cu70": 1.71, "C115–Cu70": 2.19}, "height_of_its_Hf_above_the_undisturbed_layer's_highest_heavy_atom_Å": -0.9, "bonded_neighbours_Å": {"Cu70": "H121 1.71, C115 2.19, Cu50 2.46, Cu59 2.50, Cu67 2.52, Cu58 2.55, Cu38 2.57, Cu61 2.57, Cu49 2.58", "C115": "H119 1.09, H120 1.09, N114 1.34, Cu70 2.19", "H121": "Cu67 1.66, Cu70 1.71, Cu58 1.80"}, "bader_charges_e": {"Cu70": 0.2, "C115": 0.42, "H121": -0.32}, "work_function_eV": 3.62, "dipole_e_Å": 0.43}], "positions_Å": {"the reaction's top": "Cu67 2.55 -0.01 12.20; Cu70 4.97 0.00 12.20; N73 7.81 -0.16 14.39; Hf112 6.83 0.35 16.58; C113 3.68 -0.23 16.46; N114 4.84 0.21 15.70; C115 4.55 1.00 14.69; H116 3.21 0.60 16.98; H117 2.93 -0.65 15.78; H118 3.97 -0.98 17.20; H119 5.38 1.43 14.12; H120 3.61 1.55 14.65; H121 3.80 0.05 13.39; C122 5.01 1.87 18.54; N123 5.95 0.77 18.40; C124 6.14 0.14 19.69; H125 5.41 2.65 19.21; H126 4.79 2.33 17.58; H127 4.06 1.54 18.98; H128 5.20 -0.28 20.08; H129 6.49 0.87 20.44; H130 6.88 -0.65 19.62; C131 7.00 -2.36 17.46; N132 7.86 -1.20 17.41; C133 9.10 -1.41 18.10; H134 6.72 -2.63 18.49; H135 7.46 -3.25 16.99; H136 6.05 -2.19 16.91; H137 9.75 -2.12 17.57; H138 9.64 -0.47 18.23; H139 8.93 -1.83 19.11; C140 7.74 2.90 15.05; N141 7.55 2.25 16.33; C142 7.93 3.15 17.41; H143 8.80 3.09 14.84; H144 7.35 2.30 14.22; H145 7.23 3.87 15.02; H146 7.81 2.67 18.37; H147 8.97 3.47 17.31; H148 7.31 4.06 17.40"}}, {"sort": "an attack at the inhibitor's own N–H", "equation": "[C₆H₅N]H* + Hf(NMe₂)₄ → [C₆H₅N]Hf(NMe₂)₃* + HNMe₂"}], "rates": {"celsius": [150, 250, 350], "gas_pressure_Pa": 10, "log10_collisions_with_a_site_per_second": [4.1, 4.1, 4.0], "the_whole_molecule": {"vibrations": "estimated", "entropy_of_adsorption_J_per_mol_K_at_250_C_and_1_bar": -316, "desorption": {"log10_prefactor_per_second_at_250_C": 24.4, "arrhenius_activation_energy_eV_at_250_C": {"r²SCAN+rVV10": 1.62, "optB88-vdW": 1.51}, "log10_rate_constant_per_second": {"r²SCAN+rVV10": [5.1, 8.8, 11.3], "rev-vdW-DF2": [11.8, "at once", "at once"], "optB88-vdW": [6.4, 9.8, 12.1], "spread": [6.7, null, null]}}, "log10_share_of_sites_taken_if_it_did_not_react": {"r²SCAN+rVV10": [-1.0, -4.7, -7.2], "rev-vdW-DF2": [-7.6, -10.1, -11.7], "optB88-vdW": [-2.2, -5.7, -8.1], "spread": [6.6, 5.4, 4.5]}}, "reactions": [{"equation": "Hf(NMe₂)₄ → Hf(NMe₂)₃* + NMe₂*", "note": "By r²SCAN+rVV10 at 150 °C its product mostly falls back, so its rate rests on the assumed further step, and would be higher if that is quicker, as when its parts move apart on the metal or one of them desorbs.", "vibrations": "estimated", "over_its_transition_state_from_the_bound_molecule": {"log10_prefactor_per_second_at_250_C": 14.9, "log10_rate_constant_per_second": {"r²SCAN+rVV10": [2.3, 4.7, 6.4], "rev-vdW-DF2": [3.9, 6.0, 7.4], "optB88-vdW": [3.9, 6.0, 7.4], "spread": [1.6, 1.3, 1.0]}}, "log10_rate_per_site_per_second_if_it_were_the_only_reaction": {"r²SCAN+rVV10": [-5.8, -8.2, -9.9], "rev-vdW-DF2": [-10.8, -12.3, -13.3], "optB88-vdW": [-5.4, -7.9, -9.6], "spread": [5.4, 4.4, 3.7]}}, {"equation": "Hf(NMe₂)₄ → C₈H₂₃HfN₄* + H*, by C–H scission", "note": "By r²SCAN+rVV10 at 150 °C its H could return within a second, so its rate holds only if that H is carried off.", "vibrations": "estimated", "over_its_transition_state_from_the_bound_molecule": {"log10_prefactor_per_second_at_250_C": 15.0, "arrhenius_activation_energy_eV_at_250_C": {"r²SCAN+rVV10": 0.71, "rev-vdW-DF2": 0.53, "optB88-vdW": 0.56}, "log10_rate_constant_per_second": {"r²SCAN+rVV10": [6.5, 8.2, 9.3], "rev-vdW-DF2": [8.7, 9.9, 10.7], "optB88-vdW": [8.4, 9.7, 10.5], "spread": [2.2, 1.7, 1.4]}}, "log10_reverse_rate_constant_per_second": {"r²SCAN+rVV10": [12.2, 12.4, 12.5], "rev-vdW-DF2": [12.3, 12.4, 12.6], "optB88-vdW": [12.4, 12.5, 12.6], "spread": [0.2, 0.1, 0.1]}, "log10_chance_that_a_colliding_molecule_reacts_before_it_leaves": {"r²SCAN+rVV10": [0.0, -0.8, -2.1], "rev-vdW-DF2": [-3.1, -4.4, -5.2], "optB88-vdW": [0.0, -0.5, -1.7], "spread": [3.1, 3.9, 3.5]}, "log10_rate_per_site_per_second_if_it_were_the_only_reaction": {"r²SCAN+rVV10": [4.1, 3.3, 2.0], "rev-vdW-DF2": [1.0, -0.3, -1.1], "optB88-vdW": [4.1, 3.6, 2.3], "spread": [3.1, 3.9, 3.4]}}, {"equation": "[C₆H₅N]H* + Hf(NMe₂)₄ → [C₆H₅N]Hf(NMe₂)₃* + HNMe₂, where the inhibitor's group is in square brackets", "vibrations": "estimated", "over_its_transition_state_from_the_bound_molecule": {"log10_prefactor_per_second_at_250_C": 15.9, "log10_rate_constant_per_second": {"r²SCAN+rVV10": [2.5, 5.0, 6.8], "rev-vdW-DF2": [6.3, 8.2, 9.4], "optB88-vdW": [5.1, 7.2, 8.6], "spread": [3.8, 3.2, 2.6]}}, "log10_rate_per_site_per_second_if_it_were_the_only_reaction": {"r²SCAN+rVV10": [1.3, -0.1, -1.1], "rev-vdW-DF2": [-4.0, -4.5, -4.8], "optB88-vdW": [0.5, -0.8, -1.7], "spread": [5.3, 4.4, 3.7]}}]}}, "run_times": ["annealing of the layer with the learned potential PET-MAD and D3(BJ), 2 runs (111 to 124 atoms): 396 to 712 s each on 16 vCPUs (AMD EPYC).", "search for the precursor's poses on the layer with the learned potential PET-MAD and D3(BJ), 2 runs (148 to 161 atoms): 940 to 1,254 s each on 16 vCPUs (AMD EPYC).", "search for the precursor's reaction in the layer with the learned potential PET-MAD and D3(BJ), 8 runs (148 to 161 atoms): 2,214 to 5,065 s each on 16 vCPUs (AMD EPYC, Intel Xeon).", "r²SCAN+rVV10 relaxation of a molecule in the DFT code, with the learned potential PET-MAD choosing the steps (37 atoms): 169 s on 16 vCPUs (AMD EPYC).", "r²SCAN+rVV10 single point of a molecule in the DFT code, with a search for lower electronic states (37 atoms): 47 s on 16 vCPUs (AMD EPYC).", "r²SCAN+rVV10 relaxation, with the learned potential PET-MAD choosing the steps, 23 runs (111 to 161 atoms): 44 to 1,377 s each on 16 vCPUs (AMD EPYC, Intel Xeon).", "anneals by molecular dynamics, and relaxations with a learned potential, and not DFT, 12 runs (148 to 161 atoms): 48 to 183 s each on one shared H100.", "r²SCAN+rVV10 single point, with a search for lower electronic states, 18 runs (111 to 161 atoms): 521 to 2,387 s each on 16 vCPUs (AMD EPYC, Intel Xeon).", "r²SCAN+rVV10 search for a saddle in the DFT code, with the learned potential PET-MAD choosing the steps, 11 runs (148 to 161 atoms): 254 to 1,901 s each on 16 vCPUs (AMD EPYC, Intel Xeon).", "r²SCAN+rVV10 relaxation of a molecule in the DFT code, with the learned potential PET-MAD choosing the steps (10 atoms): 28 s on 8 vCPUs (AMD EPYC).", "r²SCAN+rVV10 single point of a molecule in the DFT code, with a search for lower electronic states (10 atoms): 24 s on 8 vCPUs (AMD EPYC).", "rev-vdW-DF2 single point, with a search for lower electronic states, 18 runs (111 to 161 atoms): 333 to 1,556 s each on 16 vCPUs (AMD EPYC, Intel Xeon).", "optB88-vdW single point, with a search for lower electronic states, 18 runs (111 to 161 atoms): 327 to 1,246 s each on 16 vCPUs (AMD EPYC, Intel Xeon).", "rev-vdW-DF2 single point of a molecule in the DFT code, with a search for lower electronic states (37 atoms): 23 s on 16 vCPUs (AMD EPYC).", "optB88-vdW single point of a molecule in the DFT code, with a search for lower electronic states (37 atoms): 24 s on 16 vCPUs (AMD EPYC).", "rev-vdW-DF2 single point of a molecule in the DFT code, with a search for lower electronic states (10 atoms): 25 s on 8 vCPUs (Intel Xeon).", "optB88-vdW single point of a molecule in the DFT code, with a search for lower electronic states (10 atoms): 25 s on 8 vCPUs (Intel Xeon)."]}